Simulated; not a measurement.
{"formula": "ZnS", "space_group": "P6_3mc", "property": "point defect", "of": {"defect": "S on Zn's site", "site": ["Zn", "2a", 0, 0, 0]}, "method": {"name": "DD-RSH-CAM supercell at one k-point, with the atoms relaxed from where r²SCAN left them after a search in PBEsol, and corrected for its size, with r²SCAN's changes of energy in a larger supercell of 192 atoms", "program": "VASP 6.6.1, with our DFT code for the band gap and the permittivities, and pydefect 0.10.1 for the correction", "known_error": "This sort of defect wasn't checked systematically, but donors' levels deeper than 0.1 eV were 0.4 eV from measured ones on average, and anion vacancies' 0.2 eV; those tests had no larger supercell and no relaxation in the hybrid."}, "notes": ["Only the nearest neighbours are listed, so longer bonds may be left out. An element's sites are numbered in the order in which the structure lists them.", "The remaining notes are on the crystal's structure and ground state.", "The gap in r²SCAN is typically 20 to 30% too narrow, by our tests."], "caution": "Some of these results are doubtful; see the notes after them.", "structure": {"cell": {"a": 3.81, "c": 18.689}, "sites": [["Zn", "2a", 0, 0, 0], ["Zn", "2b", "1/3", "2/3", 0.1668], ["Zn", "2b", "1/3", "2/3", 0.8332], ["S", "2a", 0, 0, 0.1251], ["S", "2b", "1/3", "2/3", 0.2916], ["S", "2b", "1/3", "2/3", 0.9581]], "relaxed_in": "r²SCAN", "starting_structure": "a calculated one from the Materials Project"}, "values": {"host_band_gap_eV": 4.11, "stable_charges": [2, 1, 0, -1, -2], "transition_levels": [{"charges": "+2/+1", "above_valence_band_eV": 0.86, "below_conduction_band_eV": 3.25}, {"charges": "+1/0", "above_valence_band_eV": 1.1, "below_conduction_band_eV": 3.01}, {"charges": "0/-1", "above_valence_band_eV": 2.61, "below_conduction_band_eV": 1.5}, {"charges": "-1/-2", "above_valence_band_eV": 2.76, "below_conduction_band_eV": 1.35}], "capture_of_a_carrier": {"charge_before": -1, "captures": "hole", "zero_phonon_line_eV": 2.61, "relaxation_energy_eV": 1.22, "mean_phonon_energy_meV": 25, "huang_rhys_factor": 49.9, "classical_barrier_to_nonradiative_capture_eV": 0.39, "emission_peak_if_radiative_eV": 1.38, "emission_width_at_300_K_eV": 0.61}}, "ground_state": {"method": "r²SCAN", "program": "our DFT code", "energy_above_hull_meV_per_atom": 0, "magnetic_order": "none"}, "notes_on_the_results": {"notes": ["Charges from +4 to −2 were calculated, in a supercell of 84 atoms whose images lie 10.1 Å apart. There, at one mean-value k-point, away from Γ, VASP relaxed 95 defect structures with PBEsol, and then, with r²SCAN, the best at each charge that the defect held. A relaxation stops, often at its first step in the second functional, once it is predicted to gain under 4 meV more in the first or 8 meV in the second, and that gain is counted. One that runs out of steps may have up to 50 meV left. The size correction (after Kumagai and Oba) uses a static permittivity of 8.4 to 8.6 by axis. Each of three sites of Zn had its own search through the charges. The numbers here are for the site Zn1, on which the defect costs least in r²SCAN, to within 0.05 eV, at a charge of 0.", "VASP then relaxed the perfect cell and five of the defect's structures in DD-RSH-CAM, on the same lattice. The perfect cell's atoms moved by up to 0.01 Å, which gained 0.01 eV, and the defect's structures were given the same moves beforehand. The valence-band top is the perfect cell's highest level, moved by r²SCAN's step from its k-point to the true top, and the gap of 4.1 eV is DD-RSH-CAM's by our DFT code. DD-RSH-CAM's share of exact exchange falls from 100% at short range to 18% at long range, which is the inverse of the crystal's electronic permittivity, and is half way between at 0.4 Å.", "With r²SCAN, VASP also relaxed the states that are stable or nearly so in a larger supercell, of 192 atoms whose images lie 15.2 Å apart, and corrected them likewise. That changed their energies by −0.04 eV at +2, −0.02 eV at +1, −0.04 eV at 0, −0.07 eV at −1 and +0.01 eV at −2. DD-RSH-CAM wasn't run in that cell, and its energies at those charges are given the same changes.", "As the Fermi level rises through the gap, the defect's charge goes from +2 to +1, then 0, then −1, then −2. (+2/+1) lies 0.86 eV above the valence-band top and 3.25 eV below the conduction-band bottom. (+1/0) lies 1.10 eV above the valence-band top and 3.01 eV below the conduction-band bottom. (0/−1) lies 2.61 eV above the valence-band top and 1.50 eV below the conduction-band bottom. (−1/−2) lies 2.76 eV above the valence-band top and 1.35 eV below the conduction-band bottom.", "Counting from the valence-band top, the study from r²SCAN's energies, in HSE06's gap of 3.4 eV, has (+2/+1) at 0.25 eV; (+1/0) at 0.67 eV; (0/−1) at 1.96 eV; (−1/−2) at 2.16 eV. That puts (+2/+1) 3.14 eV, (+1/0) 2.72 eV, (0/−1) 1.43 eV and (−1/−2) 1.23 eV below HSE06's conduction-band bottom.", "At a charge of +2, it has 3 S at 2.07 Å, where Zn had 4 S at 2.33 Å (of which 1 S is now 2.86 Å away). At a charge of +1, with one unpaired electron and 73% of the atoms' spin on three S, it has 3 S at 2.10 to 2.35 Å, where Zn had 4 S at 2.33 Å (of which 1 S is now 2.88 Å away), and lies 0.4 Å off the site. At a charge of 0, it has 3 S at 2.23 to 2.33 Å, where Zn had 4 S at 2.33 Å (of which 1 S is now 3.15 Å away), and lies 0.8 Å off the site. At a charge of −1, with one unpaired electron and 60% of the atoms' spin on one S, it has 2 S at 2.12 to 2.47 Å, where Zn had 4 S at 2.33 Å (of which 2 S are now 2.83 to 3.20 Å away), and lies 1.0 Å off the site. At a charge of −2, it has 1 S at 2.08 Å and 1 Zn at 2.28 Å, where Zn had 4 S at 2.33 Å (of which 3 S are now 2.68 to 3.28 Å away), and lies 1.4 Å off the site, and one S atom has moved 0.8 Å away from the defect's site.", "The defect's own relaxation in DD-RSH-CAM gained 0.45 eV at +2, 0.12 eV at +1, 0.08 eV at 0, 0.09 eV at −1 and 0.09 eV at −2.", "At a charge of −1 the defect can capture a hole from the valence-band top, which frees 2.61 eV. The atoms then move, by 5.4 amu^½ Å in mass-weighted distance, and give 1.22 eV to phonons, so the emission peaks at 1.38 eV. Of that relaxation, 0.09 eV is the correction for the cell's size, mostly for the ions' polarisation beyond it. The motion and its forces are only those within the cell. By the forces that set off that motion, the phonons' mean energy is 25 meV, and so the Huang–Rhys factor is 50. That makes the band 0.41 eV wide at half its height in the cold, and 0.61 eV at 300 K. The two states' parabolas cross 0.39 eV up, which is the classical barrier to capture without light. Any error in DD-RSH-CAM's gap passes into these energies. Stiff modes rule the phonons' mean energy, so the Huang–Rhys factor is a lower bound. This hybrid's light wasn't checked against measurement.", "The levels on the other sites are only for information, and are from r²SCAN's energies in the first supercell, counted from HSE06's valence-band top. On Zn3 it costs 0.07 eV more in mid-gap, and has (+2/+1) at 0.24 eV; (+1/0) at 0.81 eV; (0/−1) at 1.92 eV; (−1/−2) at 2.20 eV. On Zn2 it costs 0.05 eV more in mid-gap, and has (+2/+1) at 0.15 eV; (+1/0) at 0.83 eV; (0/−1) at 1.95 eV; (−1/−2) at 2.17 eV.", "The charge −1 is stable by only 0.07 eV, which is within this method's error, so it may not be stable at all.", "Another form of this crystal is 1 meV per atom lower, so this one may be unstable to a distortion that this supercell can't hold."]}, "run_times": {"this_property": ["Our DFT code, r²SCAN DFPT permittivity and Born charges with their ground state (12 atoms, 98 k-points, further k-points of its own for the field's response): 18 s on 16 vCPUs (AMD EPYC).", "Our DFT code, RPA@r²SCAN dielectric matrix at one q-point with its ground state (12 atoms, 4 k-points, 980 empty bands, 150 eV screening cutoff): 19 s on 16 vCPUs (AMD EPYC).", "Our DFT code, DD-RSH-CAM single point (12 atoms, 72 k-points): 59 s on 16 vCPUs (AMD EPYC).", "Our DFT code, r²SCAN single point (12 atoms, 72 k-points): 22 s on 4 vCPUs (Intel Xeon).", "Our DFT code, HSE06 single point (12 atoms, 72 k-points): 31 s on 16 vCPUs (AMD EPYC).", "Our DFT code, r²SCAN single point with band energies (12 atoms, 128 k-points, bands at 4 k-points): 31 s on 4 vCPUs (Intel Xeon).", "Our DFT code, r²SCAN DFPT Γ-point phonons, permittivity and Born charges with their ground state (12 atoms, 98 k-points, further k-points of its own for the field's response): 44 s on 16 vCPUs (AMD EPYC).", "pydefect, finite-size charge corrections, 94 runs: 2 to 4 s each on 4 vCPUs, summing to 4.0 min.", "Its runs, timed or not, include those on the perfect crystal, and the semilocal search for the defect's structures."]}}